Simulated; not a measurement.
{"material": "amorphous Ge₈Se₇₂Te₂₀", "nominal_atomic_percent": {"Ge": 8.0, "Se": 72.0, "Te": 20.0}, "how_its_cells_were_made": "A learned potential (a NEP) cooled 6 melts of about 100 atoms (starting temperature 1200 K) at 0.7 K/ps, under 0.3 GPa, and another, PET-MAD, annealed them. VASP, in r²SCAN+rVV10 without spin, then relaxed each glass's atoms and volume at 0 K. The melts were cooled under a load, which was chosen to bring six trial glasses near their measured densities. So fast a quench leaves more disorder than a real glass has, and the composition may really crystallise or unmix.", "cell": "Number 6 of 6. One cell's values scatter about the glass's.", "atoms_in_the_cell": {"Ge": 8, "Se": 72, "Te": 20}, "structure": {"method": "A learned potential's quench, last relaxed in r²SCAN+rVV10 by our DFT code.", "cubic_cell_side_angstrom": 14.621, "positions_angstrom": {"Ge": [[6.5, 6.83, 0.76], [13.44, 2.16, 5.81], [8.34, 7.53, 7.98], [10.73, 3.51, 12.95], [4.98, 6.66, 6.87], [0.48, 1.61, 8.86], [5.66, 7.15, 10.34], [4.16, 5.85, 12.72]], "Se": [[5.15, 8.74, 1.42], [1.09, 12.65, 7.6], [4.79, 8.13, 12.33], [14.25, 8.25, 0.79], [11.79, 6.62, 2.68], [7.05, 2.67, 1.97], [9.82, 14.32, 9.2], [10.9, 5.37, 6.3], [14.17, 7.24, 6.05], [12.85, 0.95, 12.26], [13.07, 7.26, 13.73], [1.78, 5.48, 12.77], [2.17, 0.06, 8.01], [9.92, 12.05, 8.65], [7.95, 7.7, 10.32], [7.43, 13.98, 0.38], [10.79, 3.44, 7.84], [11.89, 4.58, 11.19], [0.04, 3.47, 7.43], [5.87, 2.56, 6.2], [5.09, 5.02, 0.13], [6.99, 1.75, 10.51], [8.38, 8.8, 4.8], [2.27, 11.16, 2.63], [0.31, 2.08, 3.93], [13.55, 10.55, 0.84], [8.51, 13.83, 2.48], [13.16, 13.76, 13.69], [2.93, 8.31, 0.73], [12.69, 12.21, 4.19], [12.01, 11.33, 7.83], [3.81, 0.48, 1.27], [11.48, 2.99, 4.81], [6.35, 10.91, 9.9], [2.53, 2.5, 1.19], [3.18, 5.13, 7.21], [4.31, 8.11, 8.64], [10.28, 11.65, 12.43], [2.54, 6.07, 3.3], [0.95, 5.29, 1.73], [1.44, 2.54, 10.86], [7.79, 9.78, 14.4], [0.73, 2.0, 14.42], [13.04, 0.49, 9.17], [1.33, 5.0, 10.55], [4.8, 7.92, 4.85], [0.64, 11.76, 9.77], [5.34, 13.9, 7.5], [7.05, 12.93, 10.75], [11.42, 8.74, 10.58], [1.61, 13.06, 3.86], [11.25, 6.02, 0.54], [8.54, 10.82, 3.68], [5.5, 13.59, 12.41], [7.44, 13.49, 6.33], [9.95, 4.26, 9.8], [11.51, 10.77, 5.6], [5.22, 4.88, 10.83], [11.58, 14.35, 4.16], [12.11, 3.79, 0.29], [4.16, 4.41, 3.46], [7.13, 5.67, 7.07], [10.36, 1.18, 12.67], [8.22, 7.42, 13.86], [9.86, 10.8, 0.01], [10.67, 7.21, 7.75], [7.35, 6.32, 2.94], [7.81, 9.62, 6.99], [13.03, 0.04, 6.81], [2.61, 12.19, 10.97], [12.24, 10.67, 11.75], [8.53, 4.43, 13.01]], "Te": [[3.49, 3.11, 5.64], [7.48, 2.11, 12.94], [1.9, 14.33, 12.27], [0.54, 8.86, 4.38], [4.37, 1.05, 11.26], [3.78, 14.48, 3.74], [2.98, 9.56, 5.53], [13.9, 0.38, 1.28], [0.12, 8.92, 7.98], [8.92, 0.79, 7.01], [8.88, 4.36, 2.44], [13.59, 4.39, 3.28], [4.68, 11.56, 7.94], [10.88, 0.26, 1.76], [2.59, 10.01, 13.38], [5.74, 12.02, 0.78], [1.13, 11.86, 0.32], [7.08, 1.13, 4.04], [6.11, 11.73, 3.46], [13.67, 7.68, 10.16]]}}, "density": {"method": "The volume that VASP's r²SCAN+rVV10 gave after the learned potential's quench.", "known_error": "It was about 4% under the measured density in 32 chalcogenide glasses and films.", "g_per_cm3": 4.69}, "thermal_conductivity": {"method": "Calculated by the harmonic theory of Allen and Feldman, in r²SCAN+rVV10 without spin, by our plane-wave PAW DFT code. That relaxed the cell's atoms again at its volume, to 0.003 eV/Å, and found its force constants by perturbation theory, at 300 eV and Γ. They were interpolated to 4×4×4 wavevectors, with the long-ranged forces of the Born charges. A mode's diffusivity sums its couplings to the others by the heat flux, and we gave that sum's delta function a Gaussian's standard deviation of 0.33 meV, which is four spacings of the lower half of the modes. The modes have Bose–Einstein statistics, and the structure is frozen at every temperature. Anharmonicity, the long free paths of sound waves, any electrons' heat and a film's interfaces are left out.", "known_error": "It usually reads low, and it failed its check on changes. For about 35 chalcogenide glasses and films at room temperature, it gave a median of about 0.75 of the measured value, and 0.6 to 1.15 for eight in ten. Most bulk selenides read about 0.7, as did Ge₂Sb₂Te₅, the best-measured film, while one laboratory's films and two Te-rich glasses mostly read high. It followed the changes among bulk Ge–Ga–Se glasses, but among like tellurides it did worse than assuming none. Other temperatures are unchecked, and many such glasses soften or crystallise below 600 K.", "at_300_k_w_per_m_k": 0.137, "along_x_y_and_z_at_300_k_w_per_m_k": [0.145, 0.128, 0.139], "by_temperature_w_per_m_k": {"100 K": 0.128, "150 K": 0.134, "200 K": 0.136, "250 K": 0.137, "300 K": 0.137, "400 K": 0.138, "500 K": 0.138, "600 K": 0.138}}, "dielectric_response": {"method": "Perturbation theory in r²SCAN+rVV10 by our DFT code, on one shifted k-point, with the ions' part from the harmonic modes at Γ. One soft mode can dominate that part in a cell.", "known_error": "These weren't checked against measurements, and defect levels in a quenched cell's gap can inflate them. In 99 chalcogenide cells the electronic constant was a median 6% above that of a method in VASP, and the static one 9%. In this cell, the program warned that the k-points may be too few for this response.", "electronic_dielectric_constant": 10.1, "static_dielectric_constant": 17.3, "mean_born_charges_e": {"Ge": 2.65, "Se": -0.56, "Te": 0.96}}, "run_times": ["r²SCAN+rVV10 relaxation, perturbation theory with a field and Allen–Feldman sums in our DFT code (100 atoms): 1,344 s on 16 vCPUs (AMD EPYC)."]}